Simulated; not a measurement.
{"formula": "CaLaBiFeO6", "space_group": "Pc", "property": "electric field gradients and quadrupole couplings", "method": {"name": "r²SCAN+U (U = 2.5 eV on Fe)", "program": "dft", "known_error": "In our tests on 74 crystals, none a known magnet or with a U, 83 quadrupole couplings lay typically 10% from the measured ones, but small ones can be far off, and in four salts with nearly degenerate d orbitals Fe's Mössbauer splittings were mostly 1.6 to 3 times too large."}, "notes": ["The gradients are for atoms at rest. Vzz is the tensor's principal value of largest size. A coupling is the size of eQVzz/h, for the isotope's tabulated quadrupole moment Q (Stone, IAEA, INDC(NDS)-0833, 2021, and for Bi arXiv:2503.19488). A site's number counts its element's sites in the structure's order. The gradients are calculated with harder PAW data than usual, which can change the gradients at elements other than Bi by about a tenth.", "Spin–orbit coupling is left out, which can move the gradients at and beside Bi. In our tests it moved some heavy elements' by next to nothing, and Bi's in Bi₂Se₃ by over half.", "The gradients are those of the magnetic state, whose order, uneven filling of the orbitals or slight distortion can give a site a gradient or an asymmetry that the structure's symmetry forbids. Where it makes a site's atoms differ, the largest is given. An NQR line leaves out the hyperfine field of that order, which would split it.", "The remaining notes are on the crystal's structure and ground state.", "r²SCAN+U can choose the wrong magnetic order, or give one to a crystal that really has none."], "caution": "Some of these results are doubtful; see the notes after them.", "structure": {"cell": {"a": 5.639, "b": 5.856, "c": 9.847, "beta": 124.48}, "sites": [["Ca", "2a", 0, 0.1933, 0], ["La", "2a", 0.4695, 0.3031, 0.501], ["Bi", "2a", 0.732, 0.2469, 0.2497], ["Fe", "2a", 0.2333, 0.2488, 0.752], ["O", "2a", -0.0012, 0.4386, 0.8063], ["O", "2a", 0.1057, 0.0339, 0.3119], ["O", "2a", 0.3577, 0.4593, 0.1926], ["O", "2a", 0.4675, 0.0604, 0.6976], ["O", "2a", 0.5825, 0.2893, 0.9878], ["O", "2a", 0.8933, 0.2045, 0.5146]], "relaxed_in": "r²SCAN+U (U = 2.5 eV on Fe)", "starting_structure": "a calculated one from the Alexandria database"}, "values": {"sites": {"Ca": {"Vzz_1e21_V_per_m2": -2.51, "asymmetry": 0.5, "isotope": "43Ca", "quadrupole_coupling_size_MHz": 2.47, "highest_NQR_line_MHz": 0.516}, "La": {"Vzz_1e21_V_per_m2": -13.3, "asymmetry": 0.23, "isotope": "139La", "quadrupole_coupling_size_MHz": 66.0, "highest_NQR_line_MHz": 14.1}, "Bi": {"Vzz_1e21_V_per_m2": -5.43, "asymmetry": 0.97, "isotope": "209Bi", "quadrupole_coupling_size_MHz": 55.4, "highest_NQR_line_MHz": 8.49}, "Fe": {"Vzz_1e21_V_per_m2": -0.85, "asymmetry": 0.86}, "O1": {"Vzz_1e21_V_per_m2": 7.58, "asymmetry": 0.24, "isotope": "17O", "quadrupole_coupling_size_MHz": 4.69, "highest_NQR_line_MHz": 1.39}, "O2": {"Vzz_1e21_V_per_m2": 7.76, "asymmetry": 0.05, "isotope": "17O", "quadrupole_coupling_size_MHz": 4.81, "highest_NQR_line_MHz": 1.44}, "O3": {"Vzz_1e21_V_per_m2": 7.6, "asymmetry": 0.2, "isotope": "17O", "quadrupole_coupling_size_MHz": 4.7, "highest_NQR_line_MHz": 1.4}, "O4": {"Vzz_1e21_V_per_m2": 7.95, "asymmetry": 0.08, "isotope": "17O", "quadrupole_coupling_size_MHz": 4.92, "highest_NQR_line_MHz": 1.48}, "O5": {"Vzz_1e21_V_per_m2": 7.66, "asymmetry": 0.11, "isotope": "17O", "quadrupole_coupling_size_MHz": 4.74, "highest_NQR_line_MHz": 1.42}, "O6": {"Vzz_1e21_V_per_m2": 7.63, "asymmetry": 0.12, "isotope": "17O", "quadrupole_coupling_size_MHz": 4.72, "highest_NQR_line_MHz": 1.41}}}, "ground_state": {"method": "r²SCAN+U", "program": "dft", "energy_above_hull_meV_per_atom": 85, "magnetic_order": "ferromagnetic"}, "notes_on_the_results": {"notes": ["By Löwdin's projections, Bi's p orbital along the axis of Vzz holds 0.57 electrons, and the two across it 0.56 each on average. These counts move charge from anions to cations, so they compare only between sites with like neighbours, and to about 0.03 electron. In our tests an imbalance of under 0.2 electron followed the gradient poorly.", "At Ca, La, Fe, O1, O2, O3, O4, O5 and O6, a coarser mesh of k-points may change the gradient by up to a quarter, or by 0.04 × 10²¹ V/m² where it is small.", "Where the asymmetry is near 1, Vzz's sign and axis say little.", "The remaining notes are on the crystal's structure and ground state.", "The electrons with a U may settle in several states, and this is the lowest that a search found in this cell.", "The crystal comes out as a metal with its U, which suits insulators: a U favours moments, and an order of charges or orbitals that would open a gap can be missed."]}, "run_times": {"this_property": ["r²SCAN+U single point with electric field gradients, 2 runs (20 atoms, spin-polarised, 800 eV cutoff): 7.1 min (350 k-points) and 29 min (672 k-points) on 16 vCPUs.", "r²SCAN+U single point (20 atoms, 350 k-points, spin-polarised): 2.4 min on 16 vCPUs (AMD EPYC).", "Together these used 10 vCPU-hours."]}}